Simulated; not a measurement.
{"formula": "Sr5Ir", "space_group": "Pmma", "property": "electric field gradients and quadrupole couplings", "method": {"name": "r²SCAN", "program": "our DFT code", "known_error": "In our tests on 74 crystals, 83 quadrupole couplings of various elements lay typically 10% from the measured ones, and within 25% four times in five, though small ones can be far off."}, "notes": ["The gradients are for atoms at rest. Vzz is the tensor's principal value of largest size. A coupling is the size of eQVzz/h, for the isotope's tabulated quadrupole moment Q (Stone, IAEA, INDC(NDS)-0833, 2021). A site's number counts its element's sites in the structure's order. The gradients are calculated with harder PAW data than usual, which can change the gradients at elements other than Ir by about a tenth.", "Spin–orbit coupling is left out, which can move the gradients at and beside Ir. In our tests it moved some heavy elements' by next to nothing, and Bi's in Bi₂Se₃ by over half.", "The gradient at Ir is less sure than the known error says. In our repeats of gradients over 0.3 × 10²¹ V/m² that passed our other checks, our DFT code's and VASP's sizes differed by over a quarter at 17 of 48 sites of Ni and 12 of 44 of Ir, against 4% of all others."], "caution": "Some of these results are doubtful; see the notes after them.", "structure": {"cell": {"a": 11.581, "b": 4.469, "c": 9.988}, "sites": [["Sr", "2a", 0, 0, 0], ["Sr", "2e", 0.25, 0, 0.3883], ["Sr", "2f", 0.25, 0.5, 0.0322], ["Sr", "4j", 0.0912, 0.5, 0.6958], ["Ir", "2e", 0.25, 0, 0.8283]], "relaxed_in": "r²SCAN", "starting_structure": "a calculated one from the Alexandria database"}, "values": {"sites": {"Sr1": {"Vzz_1e21_V_per_m2": -6.6, "asymmetry": 0.16, "isotope": "87Sr", "quadrupole_coupling_size_MHz": 48.6, "highest_NQR_line_MHz": 8.09}, "Sr2": {"Vzz_1e21_V_per_m2": 0.27, "asymmetry": 0.74, "isotope": "87Sr", "quadrupole_coupling_size_MHz": 1.99, "highest_NQR_line_MHz": 0.317}, "Sr3": {"Vzz_1e21_V_per_m2": 5.38, "asymmetry": 0.34, "isotope": "87Sr", "quadrupole_coupling_size_MHz": 39.7, "highest_NQR_line_MHz": 6.55}, "Sr4": {"Vzz_1e21_V_per_m2": 3.83, "asymmetry": 0.33, "isotope": "87Sr", "quadrupole_coupling_size_MHz": 28.3, "highest_NQR_line_MHz": 4.67}}}, "ground_state": {"method": "r²SCAN", "program": "our DFT code", "energy_above_hull_meV_per_atom": 83, "magnetic_order": "none"}, "notes_on_the_results": {"notes": ["By Löwdin's projections, Ir's d orbitals hold 8.38 electrons, and dxy + dx²−y² − (dxz + dyz)/2 − dz² is −0.03, with z along the axis of Vzz. These counts move charge from anions to cations, so they compare only between sites with like neighbours, and to about 0.03 electron. A positive imbalance makes Vzz more positive, but uneven p orbitals, which aren't counted, often outweigh it.", "At Sr1, Sr2, Sr3 and Sr4, a coarser mesh of k-points may change the gradient by up to a quarter, or by 0.04 × 10²¹ V/m² where it is small.", "The remaining notes are on the crystal's structure and ground state.", "Another structure of this formula, one built by analogy with a form of Ca₅Ir, in space group Pnma, lies 41 meV per atom below the crystal."]}, "run_times": {"this_property": ["Our DFT code, r²SCAN single point with electric field gradients, 2 runs (12 atoms, 800 eV cutoff): 39 s (192 k-points) and 90 s (400 k-points) on 16 vCPUs (Intel Xeon).", "Our DFT code, r²SCAN single point (12 atoms, 192 k-points): 23 s on 16 vCPUs (Intel Xeon).", "Together these used 41 vCPU-minutes."]}}